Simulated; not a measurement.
{"compound": "C9H27PSi3", "formula": "C9H27PSi3", "g_per_mol": 250.5, "smiles": "C[Si](C)(C)P([Si](C)(C)C)[Si](C)(C)C", "crystal": "The start is a measured structure (at 102 K, Bruckmann and Krüger, 1995, doi:10.1107/S0108270194014356; COD 2003555). As it's used here, it's in P2_1/c and is made of molecules, with 4 C9H27PSi3 in a primitive cell.", "method": "Plane-wave PAW DFT in VASP 6.6.1, at 520 eV, without spin–orbit coupling. rev-vdW-DF2 relaxed the crystal, with its cell and in its starting symmetry unless a mode at Γ proved clearly unstable, and the free molecule. r²SCAN-D4, r²SCAN+rVV10 and, in all but the dearest crystals, PBE0-D4 are single points on those structures. The compound is taken to stay this crystal and to evaporate whole: melting, other crystal forms, the loss of a ligand and decomposition weren't calculated, so a value doesn't show that it can be sublimed. Each molecule is in a cube that keeps it over 9 Å from its images, with a dipole correction. The crystal's k-mesh is 2×2×1 for its energies, in a primitive cell of 9.8×11.9×14.9 Å, and repeats over at least 10.5 Å for its relaxation. PBE0's exact exchange is cut off at 7 Å in both phases. No larger or smaller molecule was tried in the vapour. Every method shares rev-vdW-DF2's harmonic vibrations. The crystal has no thermal expansion or disorder, which overstates the entropy of sublimation and the pressure. The gas is ideal, with one conformer and any mirror image. Above its melting point the real pressure is the liquid's, which is lower. The vibrations come from finite differences, of 0.015 Å in the gas and 0.015 Å in the crystal, in a cell of 320 atoms at one k-point, with Phonopy and no dipole–dipole correction. Imaginary modes count as real, and none as under 8 cm⁻¹. By our own approximation, each group that can turn has a weak further spring, so that its entropy tends to a free rotor's and doesn't grow without limit.", "known_errors": ["In a check against measurements, rev-vdW-DF2 met our marks for enthalpies and temperatures, but missed our mark for changes between like compounds. They're mostly halides, carbonyls, cyclopentadienyls and β-diketonates, with no amide or alkoxide. Some vibrations, single points and gases' shapes were redone after its first scores.", "On 69 measured crystals the enthalpy's mean error was 13% in rev-vdW-DF2, 13% in r²SCAN-D4, 19% in r²SCAN+rVV10 and 11% in PBE0-D4, with biases of +8%, +3%, +17% and +3%. Part of that is the measurements', as two of one compound differ by 13% on average, in the 39 that have several. In rev-vdW-DF2 the change between 92 like pairs was off by 14 kJ/mol (81% of its mean size), with the right sign in 40 of the 53 changes of 10 kJ/mol or more.", "On 29, the kelvins at which a measured pressure is reached were off by 8%, 12%, 8% and 12%, in that order of methods, and the pressures by a mean 1.0, 1.6, 1.0 and 1.7 powers of ten. For the 16 metal-organics, hypothetical packings included, log10 of the calculated pressure over the measured one averaged +1.2, +1.9, +0.1 and +2.4, and 9 M(acac)3's entropies of sublimation were 12 to 20% too high, which r²SCAN+rVV10's high enthalpies offset.", "Hypothetical packings were off by 24% in 25 enthalpies and 15% in 6 temperatures, in rev-vdW-DF2. The worst temperature, ZrBr4's, was off by -44%.", "A second DFT program, our DFT code, repeated 44 early crystals' static energies on the same structures. It differed by a mean 1.5% in r²SCAN+rVV10, but was always lower in rev-vdW-DF2: by 4 to 7% for compounds with carbon, and by up to 18% for halides.", "In small crystals, 680 eV (six tested) or finer grids (five) moved the static energies by 0.6% at most. Another 3 Å on the least vacuum and the mesh's least repeat (eleven) moved them by up to 0.3%, or 2% in SbI3. A larger cell for the vibrations moved six crystals' entropies by up to 1.6%, and their lowest optical modes by up to 7%, but in 39 whose first cell had forces of over 0.04 eV/Å it moved the entropy by up to 6%, and in 17 of those a low mode by 10 to 58%. ", "For a random 30 early molecules of over 35 atoms, a longer search of the gas's shapes, from another seed, gained at most 0.6 kJ/mol (0.3% of the static energy). "], "spin": {"net_unpaired_electrons": "0", "about": "No other spin of the crystal's own molecule was calculated."}, "sublimation": [{"change": "C9H27PSi3, crystal → C9H27PSi3, gas", "static_energy_kJ_per_mol": {"rev-vdW-DF2": 96.2, "r²SCAN-D4": 82.0, "r²SCAN+rVV10": 91.1, "PBE0-D4": 83.3, "range": "14.2 kJ/mol, 16% of their mean size"}, "enthalpy_at_298_K_kJ_per_mol": {"rev-vdW-DF2": 92.6, "r²SCAN-D4": 78.5, "r²SCAN+rVV10": 87.5, "PBE0-D4": 79.8, "range": "14.1 kJ/mol, 17% of their mean size"}, "entropy_at_298_K_and_1_bar_J_per_mol_K": 207, "zero_point_change_kJ_per_mol": -2.0}], "vapour_pressure_over_the_crystal": {"°C": [25, 75, 125], "log10_Pa": {"r²SCAN-D4": [2.0, 4.0, 5.5], "r²SCAN+rVV10": [0.5, 2.6, 4.3], "PBE0-D4": [1.8, 3.8, 5.3]}, "K_at_which_it_is_133_Pa_(1_Torr)": {"rev-vdW-DF2": 354, "r²SCAN-D4": 300, "r²SCAN+rVV10": 335, "PBE0-D4": 305, "range": "54 K, 17% of their mean size"}}, "parts_of_the_first_static_energy_kJ_per_mol": {"parting_the_rigid_molecules_in_rev-vdW-DF2": 98.2, "their_relaxing_in_the_gas_in_rev-vdW-DF2": -2.0, "the_D4_term_of_r²SCAN-D4": 60.2, "the_D4_term_of_PBE0-D4": 96.6}, "in_rev-vdW-DF2": {"mean_bonds_Å": {"measured": {"Si–P": 2.244, "Si–C": 1.868}, "relaxed_crystal": {"Si–P": 2.262, "Si–C": 1.886}, "gas": {"Si–P": 2.266, "Si–C": 1.887}}, "crystal": {"density_g_per_cm3": 1.052, "short_contacts_between_molecules_Å": {"H···H": 2.26, "C···H": 2.91, "P···H": 3.04}, "lowest_optical_modes_at_Γ_cm-1": "20 25 36 38 41 42 47 48 49 51 51 54", "space_group": "P2_1/c", "hall_symbol": "-P 2ybc", "cell_Å_and_degrees": [9.803, 14.851, 11.95, 90.0, 114.646, 90.0], "fractional_sites": "P 0.7496 0.7490 0.9725; Si 0.5284 0.7932 0.9723; Si 0.9228 0.8423 0.1068; Si 0.7981 0.6123 0.0648; C 0.4527 0.8848 0.8527; C 0.3952 0.6949 0.9195; C 0.5350 0.8354 0.1232; C 0.9647 0.8241 0.2741; C 0.8547 0.9613 0.0619; C 0.1017 0.8269 0.0852; C 0.7439 0.5951 0.1974; C 0.0060 0.5908 0.1209; C 0.6934 0.5280 0.9404; H 0.3425 0.9080 0.8460; H 0.4367 0.8596 0.7612; H 0.5279 0.9436 0.8741; H 0.2822 0.7169 0.9069; H 0.4296 0.6396 0.9871; H 0.3872 0.6681 0.8310; H 0.4196 0.8510 0.1116; H 0.5830 0.7854 0.1977; H 0.6016 0.8976 0.1540; H 0.0503 0.8729 0.3317; H 0.8643 0.8317 0.2927; H 0.0097 0.7561 0.3050; H 0.7547 0.9764 0.0787; H 0.9433 0.0096 0.1159; H 0.8258 0.9734 0.9636; H 0.0818 0.8373 0.9883; H 0.1502 0.7593 0.1131; H 0.1860 0.8767 0.1415; H 0.7760 0.5261 0.2339; H 0.7994 0.6432 0.2731; H 0.6221 0.6016 0.1690; H 0.0446 0.6042 0.0481; H 0.0729 0.6328 0.2012; H 0.0313 0.5197 0.1489; H 0.5708 0.5362 0.9061; H 0.7227 0.5350 0.8614; H 0.7222 0.4588 0.9762"}, "gas": {"C9H27PSi3": {"search": "The learned potential OrbMol-v2 relaxed 24 shaken starts, with any groups turned, and no other isomer tried. DFT relaxed the shape that it has in the crystal's start, and the potential's lowest. They ended within 0.3 kJ/mol.", "dipole_D": 1.15, "symmetry_within_0.3_Å": {"symmetry_number": 3, "is_chiral": true}, "lowest_modes_cm-1": "58 58 74 95 95 97 134 134 134 151 154 154", "structure_Å": "P 0.409 0.518 0.672; Si -1.069 1.651 -0.618; Si -0.778 -1.251 1.443; Si 1.851 -0.396 -0.819; C -2.061 2.764 0.536; C -0.110 2.761 -1.805; C -2.273 0.599 -1.623; C -1.190 -2.591 0.177; C -2.391 -0.618 2.190; C 0.235 -2.025 2.832; C 1.096 -1.005 -2.439; C 2.740 -1.840 0.008; C 3.139 0.924 -1.212; H -2.760 3.387 -0.047; H -1.393 3.435 1.098; H -2.649 2.188 1.265; H -0.812 3.441 -2.316; H 0.423 2.190 -2.581; H 0.627 3.378 -1.268; H -2.922 1.260 -2.224; H -1.751 -0.080 -2.314; H -2.926 -0.009 -0.978; H -1.786 -3.382 0.664; H -1.777 -2.197 -0.665; H -0.284 -3.063 -0.232; H -3.088 -0.236 1.430; H -2.895 -1.443 2.721; H -2.205 0.187 2.918; H 0.445 -1.285 3.619; H 1.198 -2.418 2.474; H -0.323 -2.860 3.288; H 1.889 -1.446 -3.067; H 0.329 -1.775 -2.273; H 0.637 -0.185 -3.013; H 3.177 -1.541 0.973; H 2.076 -2.700 0.184; H 3.562 -2.182 -0.643; H 2.695 1.806 -1.696; H 3.642 1.262 -0.293; H 3.906 0.514 -1.891"}}}, "run_times": ["r²SCAN single point on a molecule, to choose its spin, in VASP (40 atoms): 47 s on 16 vCPUs (AMD EPYC).", "rev-vdW-DF2 relaxation of a crystal and its cell in VASP (160 atoms): 657 s on 16 vCPUs (AMD EPYC).", "rev-vdW-DF2 force constants of a crystal by finite differences in VASP, 14 runs (320 atoms): 1,546 to 3,499 s each on 32 vCPUs (AMD EPYC, Intel Xeon).", "phonons and free energies from the force constants, in Phonopy (160 atoms): 5 s on 4 vCPUs (AMD EPYC).", "single points on a crystal, up to r²SCAN+rVV10, in VASP (160 atoms): 802 s on 16 vCPUs (AMD EPYC).", "single points on a crystal, up to PBE0, in VASP (160 atoms): 3,020 s on 16 vCPUs (AMD EPYC).", "rev-vdW-DF2 single point on a molecule in its crystal's shape, in VASP (40 atoms): 90 s on 16 vCPUs (AMD EPYC).", "a search of a molecule's shapes, with the learned potential OrbMol-v2 (40 atoms): 42 s on 8 vCPUs (AMD EPYC).", "rev-vdW-DF2 relaxation of a molecule in VASP, 2 runs (40 atoms): 180 to 263 s each on 16 vCPUs (AMD EPYC).", "rev-vdW-DF2 force constants of a molecule by finite differences in VASP, 2 runs (40 atoms): 1,338 to 1,940 s each on 16 vCPUs (AMD EPYC).", "single points on a molecule, up to r²SCAN+rVV10, in VASP (40 atoms): 420 s on 16 vCPUs (AMD EPYC).", "single points on a molecule, up to PBE0, in VASP (40 atoms): 178 s on 16 vCPUs (AMD EPYC)."]}